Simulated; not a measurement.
{"guest": "In", "face": "NbSi₂(10-12)", "about": "In in place of Nb, from the face inwards. That bears on whether it gathers at the face of a growing film of NbSi2, or is buried in it. The face was cut from the crystal with a = 4.81, c = 6.61 Å, with Si outermost.", "method": "Plane-wave PAW DFT in VASP 6.6.1, with its usual datasets at 450 eV. rev-vdW-DF2 made the structures, from the proposals of the learned potential PET-MAD. RPBE, BEEF-vdW and r²SCAN+rVV10 are single points on those, with all lengths scaled to each one's own lattice. The face is an ideal one, in a small cell with no other defect, and energies are electronic unless they say otherwise. The slab is Nb24Si52, 10.2 Å thick with its lowest 24 atoms held, in a cell of 1.02 nm² by 23.9 Å. Its k-mesh is 2×2 shifted for structures and 4×3 shifted for energies, which are extrapolated from a Gaussian smearing of 0.2 eV, and have a dipole correction. The slab's runs have no spin, and each state was tested for a magnet from one start in rev-vdW-DF2. As the clean slab relaxed, an atom moved by 0.39 Å from the ideal cut. Against rev-vdW-DF2's, lengths are +0.5% in RPBE, +0.0% in BEEF-vdW, -0.4% in r²SCAN+rVV10. The guest is counted from InH3 less 3/2 H2, in the gas, and the atom that it replaces from solid Nb, which needn't be in equilibrium with this compound.", "search": "One Nb atom was replaced in each of 4 of its planes. At each site, PET-MAD relaxed 32 starts up to 1.5 Å off the site, and DFT the lowest one or two that stayed within 2.4 Å of it and left the other atoms on theirs. Any structure in which whole planes of the film had slid was set aside, even if lower, since these values are for the unfaulted film. The guest may be lower between the atoms, on top of the face, or where a neighbour has filled the site, none of which is sought here, and nor is any barrier.", "known_errors": ["Our check against measurements, mostly quoted ones, had only lone atoms in pure metals, with no halogen and only two on a lattice site. It added the interstitials' zero-point energies. For the deepest H's energy against the enthalpy of solution in the bulk, in 14 cases (H), rev-vdW-DF2 was off by a mean 0.11 eV (24% of their mean size), and by 21% in the changes between them, which met our mark. The first figure is 42% in RPBE, 52% in BEEF-vdW and 23% in r²SCAN+rVV10. For the face's state against the deepest, beside the enthalpy of segregation, in 15 cases (C, S, Si and H), rev-vdW-DF2 was off by a mean 0.29 eV (23% of their mean size), and by 56% in the changes between them, which missed our mark. The first figure is 25% in RPBE, 25% in BEEF-vdW and 30% in r²SCAN+rVV10. Those on a lattice site were off by 0.70 eV (50%) and 0.75 eV (79%), against measurements that we had marked beforehand as weak.", "In random samples, the differences between a case's states and tops moved by a mean 0.01 eV (1% of their mean size) and at most 0.10 eV, in 174 cases, with two more k-points each way in rev-vdW-DF2. Lone atoms' formation energies then moved by a mean 0.01 eV (1% of their mean size) and at most 0.14 eV, in 171 cases. The Bader charges' grid wasn't tested.", "Our DFT code, a second code with its own datasets, differed on the energies between states and tops by a mean 0.02 eV (1% of their mean size) and at most 0.14 eV, in 122 cases, and in r²SCAN+rVV10 by a mean 0.02 eV (1% of their mean size) and at most 0.15 eV, in 122 cases. It didn't repeat the formation energies.", "On lattice sites, a larger slab moved those differences in rev-vdW-DF2 by a mean 0.11 eV (13% of their mean size) and at most 0.53 eV, in 18 cases, and the formation energies by a mean 0.09 eV (5% of their mean size) and at most 0.59 eV, in 20 cases.", "Between the atoms, a larger slab moved those differences in rev-vdW-DF2 by a mean 0.08 eV (4% of their mean size) and at most 0.37 eV, in 9 cases, and the formation energies by a mean 0.05 eV (4% of their mean size) and at most 0.20 eV, in 9 cases.", "With three times the starts, on the same potential, 1 of 119 states and 1 of 15 tops were new or over 0.05 eV lower."], "sites": [{"site_under_the_outermost_atoms_Å": 0.7, "the_guest_lies": "beside or over the vacancy, rather than in it", "formation_energy_eV": {"rev-vdW-DF2": -0.73, "RPBE": -0.27, "BEEF-vdW": -0.62, "r²SCAN+rVV10": -0.56, "range": "0.46 eV, 84% of their mean size", "signs": "agree"}, "energy_over_that_at_4.1_Å_eV": {"rev-vdW-DF2": -2.8, "RPBE": -2.8, "BEEF-vdW": -2.99, "r²SCAN+rVV10": -2.93, "range": "0.19 eV, 7% of their mean size", "signs": "agree"}, "in_rev-vdW-DF2": {"move_off_the_site_Å": 0.89, "height_over_the_clean_face's_outermost_atoms_Å": 0.03, "nearest_neighbours_Å": {"Si": [2.84, 2.92, 3.0, 3.02, 3.15, 3.23, 3.45], "Nb": [3.11]}, "bader_charge_e": 0.39, "largest_move_of_a_film_atom_Å": 1.12, "it_and_its_neighbours_Å": "In 0.00 0.00 0.03; Si 2.76 -0.67 -0.02; Si -2.10 1.34 -1.50; Si 1.52 -1.60 -2.00; Si -0.80 -0.55 -2.83; Nb -0.85 -2.73 -1.19; Si -2.75 -1.52 0.23; Si 1.46 2.85 -0.36; Si 0.20 2.42 -2.42"}}, {"site_under_the_outermost_atoms_Å": 1.2, "the_guest_lies": "beside or over the vacancy, rather than in it", "formation_energy_eV": {"rev-vdW-DF2": -0.73, "RPBE": -0.17, "BEEF-vdW": -0.49, "r²SCAN+rVV10": -0.42, "range": "0.56 eV, 124% of their mean size", "signs": "agree"}, "energy_over_that_at_4.1_Å_eV": {"rev-vdW-DF2": -2.8, "RPBE": -2.71, "BEEF-vdW": -2.86, "r²SCAN+rVV10": -2.79, "range": "0.15 eV, 5% of their mean size", "signs": "agree"}, "in_rev-vdW-DF2": {"move_off_the_site_Å": 1.05, "height_over_the_clean_face's_outermost_atoms_Å": -0.22, "nearest_neighbours_Å": {"Si": [2.83, 2.99, 3.02, 3.05, 3.14, 3.16, 3.39], "Nb": [3.21, 3.27]}, "bader_charge_e": 0.34, "largest_move_of_a_film_atom_Å": 0.88, "it_and_its_neighbours_Å": "In 0.00 0.00 -0.22; Si -2.70 -0.85 -0.34; Si 2.10 1.24 -1.95; Si -1.57 2.56 0.13; Si 2.72 -1.36 -0.14; Si -1.52 -1.68 -2.40; Si 0.76 -0.65 -3.22; Nb 0.84 -2.82 -1.51; Nb 0.84 3.12 -0.73; Si -2.70 1.17 -1.90"}}, {"site_under_the_outermost_atoms_Å": 3.3, "the_guest_lies": "in the site", "formation_energy_eV": {"rev-vdW-DF2": 1.73, "RPBE": 2.2, "BEEF-vdW": 1.98, "r²SCAN+rVV10": 1.98, "range": "0.47 eV, 24% of their mean size", "signs": "agree"}, "energy_over_that_at_4.1_Å_eV": {"rev-vdW-DF2": -0.35, "RPBE": -0.34, "BEEF-vdW": -0.39, "r²SCAN+rVV10": -0.39, "range": "0.05 eV, 14% of their mean size", "signs": "agree"}, "in_rev-vdW-DF2": {"move_off_the_site_Å": 0.29, "height_over_the_clean_face's_outermost_atoms_Å": -3.01, "nearest_neighbours_Å": {"Si": [2.75, 2.8, 2.83, 2.84, 2.85, 2.91, 2.93, 2.97, 3.06, 3.11], "Nb": [3.14, 3.17, 3.19]}, "bader_charge_e": 0.36, "largest_move_of_a_film_atom_Å": 0.8, "it_and_its_neighbours_Å": "In 0.00 0.00 -3.01; Si 0.03 2.67 -2.33; Si 1.27 -1.91 -4.62; Si 2.54 -1.05 -2.30; Si -1.10 -0.77 -5.51; Si 0.09 -2.24 -1.25; Si -2.38 1.25 -4.13; Si -2.60 -1.11 -2.25; Si 0.03 1.14 -0.27; Si 0.07 2.27 -5.06; Si 2.62 1.23 -4.15; Nb -2.37 1.46 -1.55; Nb -1.11 -2.89 -3.70; Nb 2.44 1.45 -1.54"}}, {"site_under_the_outermost_atoms_Å": 4.1, "the_guest_lies": "in the site", "formation_energy_eV": {"rev-vdW-DF2": 2.07, "RPBE": 2.54, "BEEF-vdW": 2.37, "r²SCAN+rVV10": 2.37, "range": "0.47 eV, 20% of their mean size", "signs": "agree"}, "in_rev-vdW-DF2": {"move_off_the_site_Å": 0.09, "height_over_the_clean_face's_outermost_atoms_Å": -4.05, "nearest_neighbours_Å": {"Si": [2.75, 2.77, 2.82, 2.82, 2.89, 2.92, 2.93, 2.98, 3.0, 3.03], "Nb": [3.07, 3.24, 3.3, 3.32]}, "bader_charge_e": 0.33, "largest_move_of_a_film_atom_Å": 0.29, "it_and_its_neighbours_Å": "In 0.00 0.00 -4.05; Si -0.03 -2.56 -5.04; Si 1.21 2.14 -2.78; Si 0.10 -0.29 -6.85; Si -1.21 0.89 -1.66; Si 2.47 1.14 -5.03; Si -2.56 -1.15 -3.23; Si 0.04 2.28 -5.89; Si 2.60 -1.15 -3.17; Si -2.57 1.20 -5.02; Si 0.04 -2.30 -2.09; Nb 1.18 -0.17 -1.22; Nb -2.36 -1.35 -5.81; Nb -1.18 3.06 -3.70; Nb 2.42 -1.38 -5.85"}}], "run_times": ["rev-vdW-DF2 single points on a crystal at several volumes in VASP, 2 runs (1 to 9 atoms): 382 to 774 s each on 16 vCPUs (AMD EPYC).", "RPBE single points on a crystal at several volumes in VASP, 2 runs (1 to 9 atoms): 25 to 153 s each on 16 vCPUs (AMD EPYC, Intel Xeon).", "BEEF-vdW single points on a crystal at several volumes in VASP, 2 runs (1 to 9 atoms): 380 to 795 s each on 16 vCPUs (AMD EPYC).", "r²SCAN+rVV10 single points on a crystal at several volumes in VASP, 2 runs (1 to 9 atoms): 96 to 637 s each on 16 vCPUs (AMD EPYC).", "a search with the learned potential PET-MAD, 5 runs (76 atoms): 61 to 298 s each on 16 vCPUs (AMD EPYC, Intel Xeon).", "rev-vdW-DF2 relaxation of a slab in VASP, with the learned potential PET-MAD choosing the steps, 8 runs (76 atoms): 749 to 2,294 s each on 16 vCPUs (AMD EPYC, Intel Xeon).", "rev-vdW-DF2 single point on a slab in VASP, with Bader's charges by critic2, 5 runs (76 atoms): 550 to 950 s each on 16 vCPUs (AMD EPYC, Intel Xeon).", "RPBE, BEEF-vdW and r²SCAN+rVV10 single points on a slab in VASP, 5 runs (76 atoms): 3,792 to 6,011 s each on 16 vCPUs (AMD EPYC, Intel Xeon).", "rev-vdW-DF2 test for spin in VASP, 5 runs (76 atoms): 903 to 3,290 s each on 16 vCPUs (AMD EPYC, Intel Xeon).", "rev-vdW-DF2 relaxation of a molecule, and its single points in four functionals, in VASP, 2 runs (2 to 4 atoms): 132 to 344 s each on 16 vCPUs (AMD EPYC)."]}